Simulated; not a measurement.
{"formula": "NaYbP2S6", "space_group": "P-1", "property": "relaxed structure and ground state", "method": {"name": "PBE", "program": "VASP 6.6.1", "in_general": "The crystal is relaxed with density functional theory in VASP, a plane-wave PAW code, using PBE, a GGA functional, with spin. DFT starts from a learned potential's guess (PET-MAD or PET-OMat) where that lies near the starting structure, and from the starting structure too where the guess goes far. A few collinear magnetic orders are tried wherever a moment survives, and the relaxation keeps the starting symmetry unless such an order lowers it. All this is at 0 K, for perfectly ordered crystals, without zero-point energy, spin–orbit coupling, a Hubbard U or long-range dispersion forces. VASP gives the energies, forces and stresses, and our own optimiser moves the atoms and the cell, with the stress corrected for the finite cutoff.", "caveats": ["The ground state's runs didn't search the filling of the open d or f shell, so a state of lower energy, perhaps with a gap, may have been missed."]}, "notes": ["Yb's 4f electrons are in the valence. Functionals often place such levels poorly, and we haven't tested PBE on them."], "caution": "Some of these results are doubtful; see the notes after them.", "values": {"volume_Å3_per_atom": 23.44, "density_g_per_cm3": 3.19, "formation_energy_eV_per_atom": -0.8, "band_gap_eV": 0.0, "magnetic_order": "ferromagnetic", "net_spin_moment_μB_per_formula_unit": 0.98, "largest_atomic_spin_moment_μB": 0.53}, "structure": {"cell": {"a": 7.025, "b": 7.255, "c": 9.225, "alpha": 86.58, "beta": 87.47, "gamma": 88.46}, "sites": [["Na", "2i", 0.0303, 0.1042, 0.2118], ["Yb", "2i", 0.4839, 0.6165, 0.2465], ["P", "2i", 0.1506, 0.537, 0.5289], ["P", "2i", 0.4353, 0.8919, 0.9356], ["S", "2i", 0.1461, 0.5359, 0.7492], ["S", "2i", 0.2087, 0.7959, 0.0616], ["S", "2i", 0.2035, 0.7854, 0.4256], ["S", "2i", 0.3307, 0.3374, 0.4519], ["S", "2i", 0.3585, 0.3133, 0.0655], ["S", "2i", 0.3699, 0.0208, 0.743]], "relaxed_in": "PBE", "starting_structure": "a measured one from the Crystallography Open Database", "before_relaxation": {"space_group": "P-1", "cell": {"a": 6.824, "b": 7.037, "c": 9.107, "alpha": 87.17, "beta": 87.62, "gamma": 88.3}, "sites": [["Na", "2i", 0.0317, 0.1023, 0.2323], ["Yb", "2i", 0.4727, 0.6186, 0.2441], ["P", "2i", 0.15, 0.536, 0.5269], ["P", "2i", 0.4341, 0.8913, 0.9355], ["S", "2i", 0.153, 0.5268, 0.7489], ["S", "2i", 0.2023, 0.7959, 0.059], ["S", "2i", 0.2029, 0.7916, 0.4293], ["S", "2i", 0.3329, 0.3335, 0.4425], ["S", "2i", 0.3536, 0.3193, 0.0595], ["S", "2i", 0.3762, 0.0191, 0.7402]]}}, "measured": ["Measured at an unlisted temperature: a = 6.824 Å, b = 7.037 Å, c = 9.107 Å, α = 87.17°, β = 87.62° and γ = 88.30° (Goh et al., Journal of Solid State Chemistry 160, 195, 2001; COD 1526108). The relaxed volume is 7.5% larger. In the measured cell, the relaxed fractional coordinates put every atom within 0.19 Å of its measured place."], "notes_on_the_results": {"notes": ["Relaxed NaYbP₂S₆: space group P-1, 20 atoms in the primitive cell, 23.44 Å³ per atom, 3.19 g/cm³", "Neighbours: Na has 6 S at 2.90 to 3.20 Å [1 more S at 3.64 Å]. Yb has 8 S at 2.80 to 3.16 Å. P1 and P2 have 3 S at 2.02 to 2.05 Å and 1 P at 2.26 to 2.29 Å. S1, S3 and S6 have 1 P at 2.02 to 2.03 Å, 1 Yb at 2.80 to 2.86 Å and 1 Na at 2.90 to 3.20 Å. S2 has 1 P at 2.04 Å, 1 Yb at 2.87 Å and 2 Na at 2.93 and 3.13 Å. S4 has 1 P at 2.04 Å and 2 Yb at 2.89 and 3.16 Å. S5 has 1 P at 2.05 Å, 2 Yb at 3.01 and 3.06 Å and 1 Na at 3.02 Å. The shortest Yb–P distance is 3.42 Å.", "DFT ends in this structure both from the starting structure and from a learned potential's guess.", "Formation energy: −0.800 eV per atom, from bcc Na (space group Im-3m), fcc Yb (space group Fm-3m), black P (space group Cmce; measured enthalpies usually start from red P or else from white P, which lies higher) and orthorhombic S₈ (space group Fddd).", "Magnetism: undecided, since the lowest states are too close to rank with confidence. One has opposed spins and no net moment, and the results here are for another, which is ferromagnetic, with a net moment of 0.98 μB per formula unit (μ₀M = 0.049 T). The moments within atomic spheres, whose radii are about 0.4 of each atom's shortest bond and so grow with it, are Yb 0.53, S1 0.03, S2 0.03, S3 0.07, S4 0.03 μB.", "This is the lowest state found from 17 collinear starts (one more did not converge). On the structure relaxed from parallel spins, rougher runs with fewer k-points give the states these energies in meV per Yb, by the share of Yb–Yb pairs that are opposed: parallel, 0; none at 4.89 Å, all at 4.96 Å, none at 6.98 Å and none at 7.04 Å, +3.3; none at 4.89 Å, none at 4.96 Å, all at 6.98 Å and none at 7.04 Å, +3.9; none at 4.89 Å, all at 4.96 Å, all at 6.98 Å and none at 7.04 Å, +4.3; all at 4.89 Å, none at 4.96 Å, none at 6.98 Å and none at 7.04 Å, +4.4. The list leaves out further states, from +4.3 up.", "Band gap (PBE): none, so it is a metal. The density of states at the Fermi level, averaged over about 0.1 eV, is 1.05 per eV per atom. Its spin polarisation is 84%, in favour of the minority spin. It is on the verge of being a half-metal, and isn't counted as one: the majority spin has a gap of 2.80 eV, with the Fermi level within 0.05 eV of its lower edge."]}, "run_times": {"this_calculation": ["VASP, PBE single point, 23 runs: from 77 s (20 atoms, 12 k-points, spin-polarised, light settings) to 4.5 h (40 atoms, 32 k-points, spin-polarised, light settings) on 32 vCPUs, summing to 26 h.", "The learned potential PET-OMat, finite-difference Hessian to precondition DFT's relaxation, 5 runs: from 12 s (40 atoms) to 15 s (20 atoms) on 4 vCPUs, summing to 68 s.", "VASP, PBE relaxation, 5 runs (spin-polarised): from 16 min (20 atoms, 24 k-points, 6 steps) to 4.9 h (40 atoms, 24 k-points, 5 steps) on 32 vCPUs, summing to 10 h.", "VASP, PBE single point, unfinished (80 atoms, 15 k-points, spin-polarised, light settings): 10 h on 32 vCPUs (Intel Xeon).", "VASP, PBE single point with band energies (20 atoms, 96 k-points, bands at 250 k-points, spin-polarised): 70 min on 32 vCPUs (AMD EPYC).", "Together these used 1529 vCPU-hours."]}}